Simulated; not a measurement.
{"formula": "La2Pd2Au", "space_group": "P4/mbm", "property": "plasma frequency and Fermi velocity", "method": {"name": "r²SCAN", "program": "The DFT code and BoltzTraP2 26.3.1", "known_error": "In our tests on 28 metals, its plasma frequencies missed the measured ones by 13% in the median and were mostly too high, most of all in the magnets Fe and FeSn, at 1.7 and 2.6 times the measured."}, "notes": ["BoltzTraP2 interpolated the bands from 588 irreducible k-points. The sums over the Fermi surface are at 300 K, without spin–orbit coupling. The plasma frequency is Drude's, unscreened. All electrons are taken to have one mean free path λ, which isn't calculated. Correlations that make electrons heavier are left out."], "caution": "The crystal's structure or ground state is in some doubt; see the notes after the results.", "values": {"plasma_frequency_eV": 3.8, "rms_fermi_velocity_1e5_m_per_s": 4.18, "resistivity_times_mean_free_path_1e-16_ohm_m2": 15.3, "lowest_plasma_frequency_eV": 3.73, "highest_plasma_frequency_eV": 3.95, "resistivity_times_mean_free_path_along_best_axis_1e-16_ohm_m2": 13.7, "resistivity_times_mean_free_path_along_worst_axis_1e-16_ohm_m2": 16.2}, "structure": {"cell": {"a": 7.776, "c": 3.923}, "sites": [["La", "4g", 0.1793, 0.6793, 0], ["Pd", "4h", 0.3734, 0.8734, 0.5], ["Au", "2b", 0, 0, 0.5]], "relaxed_in": "r²SCAN", "starting_structure": "a calculated one from the Alexandria database"}, "ground_state": {"method": "r²SCAN", "program": "dft", "energy_above_hull_meV_per_atom": 15, "magnetic_order": "none"}, "notes_on_the_results": {"notes": ["The plasma frequency is 3.73 eV in the ab plane and 3.95 along c, with a root mean square of 3.80. On their own k-mesh, these sums have 0.75 states per eV and atom at the Fermi level.", "The resistivity times λ is 16.2 × 10⁻¹⁶ Ω m² in the ab plane and 13.7 along c, with a harmonic mean of 15.3.", "The remaining notes are on the crystal's structure and ground state.", "Another structure of this formula, one built by analogy with a form of La₂Ni₂Au, in space group Cmmm, lies 11 meV per atom below the crystal."]}, "run_times": {"this_property": ["r²SCAN single point with band energies (10 atoms, 180 k-points, bands at 42 k-points): 34 s on 4 vCPUs (Intel Xeon).", "r²SCAN single point with band energies, 6 runs (10 atoms, 180 k-points): from 14 s (bands at 100 k-points) to 48 s (bands at 588 k-points) on 16 vCPUs, summing to 2.4 min.", "BoltzTraP2, band interpolation and Boltzmann transport, 4 runs (10 atoms, 8 bands): from 3 s (42 irreducible k-points) to 6 s (588 irreducible k-points) on 4 vCPUs (AMD EPYC), summing to 17 s.", "Together these used 41 vCPU-minutes."]}}